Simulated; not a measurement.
{"formula": "V5MnRu6", "space_group": "Cmmm", "property": "Bader charges", "method": {"name": "r²SCAN, with Bader's analysis of the density", "program": "our DFT code", "known_error": "In our tests on over 100 crystals, our DFT code's and VASP's mean charges of an element differed by 0.01 e in the median, and by about 0.3 e at most, in perchlorates, where our DFT code's match a calculation with all the electrons."}, "notes": ["A Bader charge is not an oxidation state: in a salt it's usually smaller, and in an alloy it also counts how the atoms share the space.", "Our own script averages the atoms' charges, and gives any maximum of the density on a bond between two like atoms of a non-metal or metalloid to those atoms.", "Electrons between the atoms, as in an electride, count as an atom's unless the density has a maximum there.", "The remaining notes are on the crystal's structure and ground state.", "r²SCAN can give a metal moments that are too large, or that the real one lacks, and can choose the wrong order."], "values": {"mean_charges_e": {"V": 1.13, "Mn": 0.66, "Ru": -1.06}, "mean_basin_volumes_Å3": {"V": 9.3, "Mn": 10.2, "Ru": 17.4}}, "structure": {"cell": {"a": 4.233, "b": 12.693, "c": 5.995}, "sites": [["V", "2a", 0, 0, 0], ["V", "4i", 0, 0.3324, 0], ["V", "4j", 0, 0.3378, 0.5], ["Mn", "2d", 0, 0, 0.5], ["Ru", "4l", 0, 0.5, 0.2465], ["Ru", "8n", 0, 0.1693, 0.2509]], "relaxed_in": "r²SCAN", "starting_structure": "a calculated one from the Alexandria database"}, "ground_state": {"method": "r²SCAN", "program": "our DFT code", "energy_above_hull_meV_per_atom": 14, "magnetic_order": "ferromagnetic"}, "run_times": {"this_property": ["Our DFT code, r²SCAN single point with Bader charges (12 atoms, 540 k-points, spin-polarised): 40 s on 16 vCPUs (AMD EPYC)."]}}